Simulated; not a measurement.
{"formula": "Cu3NbSeS3", "space_group": "R3m", "property": "surface energy and band edges", "of": {"face": "(0 0 0 1)", "terminations": ["3 Cu, with 3 S at 0.81 Å beneath it as cut", "Nb, with Se at 0.70 Å beneath it as cut"]}, "method": {"name": "r²SCAN on a slab", "program": "dft"}, "notes": ["The slab's two sides differ, so its energy and stress are their means, and any pair of numbers is in the order of the terminations.", "The slab is bare and stoichiometric. A learned potential (PET-OMat) chose its cut.", "The remaining notes are on the crystal's structure and ground state.", "r²SCAN puts Cu's and Ag's filled d levels too high, so such a compound's gap is typically 0.6 to 1.1 eV too narrow, and can close."], "caution": "Some of these results are doubtful; see the notes after them.", "structure": {"cell": {"a": 7.885, "c": 9.412}, "sites": [["Cu", "9b", 0.1637, 0.8363, 0], ["Nb", "3a", 0, 0, 0.1705], ["Se", "3a", 0, 0, 0.4296], ["S", "9b", 0.1743, 0.8257, 0.7528]], "relaxed_in": "r²SCAN", "starting_structure": "a calculated one from the Open Quantum Materials Database", "slab": {"atoms": 48, "thickness_A": 18.8, "surface_cell": {"a": 7.89, "b": 7.89, "gamma": 60.0}}}, "values": {"mean_surface_energy_J_per_m2": null, "ionisation_energy_eV": null, "electron_affinity_eV": null}, "ground_state": {"method": "r²SCAN", "program": "dft", "energy_above_hull_meV_per_atom": 0, "magnetic_order": "none"}, "notes_on_the_results": {"notes": ["As cut, the slab has an electric field inside, from a polar cut or from charge that passes between its sides, and it wasn't relaxed. Another termination of this face needn't have one. Such a field tilts a slab's levels, and makes its energy depend on its thickness. So its figures are unreliable, and none is given as a value.", "The cut breaks 5.6 Cu–S (2.33 Å) and 1.9 Nb–Se (2.44 Å) bonds per nm², besides 5.6 Cu–Nb (2.78 Å) contacts, for the two new faces together."], "on_the_method": {"known_error": "None applies, since it gives no value."}}, "run_times": {"this_property": ["The learned potential PET-OMat, first guess at the structure, which DFT may not use (8 atoms): 11 s on 4 vCPUs (AMD EPYC).", "The learned potential PET-OMat, screening and relaxations of candidate slabs, 4 runs (at most 128 atoms): from 76 s (1 face) to 5.0 min (12 faces) on 16 vCPUs (AMD EPYC), summing to 9.1 min.", "r²SCAN single point, 11 runs: from 16 s (32 atoms, 16 k-points, cell with vacuum) to 91 s (48 atoms, 49 k-points, cell with vacuum) on 16 vCPUs (AMD EPYC), summing to 7.5 min.", "r²SCAN single point, 13 runs: from 9 s (8 atoms, 72 k-points) to 81 s (8 atoms, 1,029 k-points) on 4 vCPUs (AMD EPYC), summing to 7.5 min.", "r²SCAN relaxation in a fixed cell, 6 runs (9 k-points, cell with vacuum): from 19 s (24 atoms, 5 steps) to 63 s (64 atoms, 5 steps) on 16 vCPUs (AMD EPYC), summing to 3.5 min.", "r²SCAN single point with band energies, 3 runs (cell with vacuum): from 61 s (40 atoms, 12 k-points, bands at 29 k-points) to 92 s (64 atoms, 9 k-points, bands at 16 k-points) on 16 vCPUs (AMD EPYC), summing to 3.8 min.", "r²SCAN single point with band energies (8 atoms, 54 k-points, bands at 1 k-point): 8 s on 4 vCPUs (AMD EPYC).", "HSE06 single point with band energies (8 atoms, 54 k-points, bands at 4 k-points): 24 s on 16 vCPUs (AMD EPYC).", "HSE06 single point, 3 runs (cell with vacuum): from 44 s (24 atoms, 6 k-points) to 81 s (48 atoms, 4 k-points) on 16 vCPUs (AMD EPYC), summing to 2.8 min.", "Together these used 7.7 vCPU-hours.", "These runs were for 6 cuts of its faces together."]}}